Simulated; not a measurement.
{"formula": "CsSbF4", "space_group": "Pbam", "property": "Bader charges", "method": {"name": "r²SCAN, with Bader's analysis of the density", "program": "our DFT code", "known_error": "In our tests on over 100 crystals, our DFT code's and VASP's mean charges of an element differed by 0.01 e in the median, and by about 0.3 e at most, in perchlorates, where our DFT code's match a calculation with all the electrons."}, "notes": ["Sites are numbered by element in the order of the structure's list, and are given only where an element's atoms differ by 0.05 e or more.", "A Bader charge is not an oxidation state: in a salt it's usually smaller, and in an alloy it also counts how the atoms share the space.", "Our own script averages the atoms' charges, and gives any maximum of the density on a bond between two like atoms of a non-metal or metalloid to those atoms.", "The values leave out spin–orbit coupling.", "The remaining notes are on the crystal's structure and ground state.", "The gap of a halide in r²SCAN is typically 25 to 35% too narrow, by our tests."], "values": {"mean_charges_e": {"Cs": 0.94, "Sb": 2.19, "F": -0.78}, "charges_of_unlike_sites_e": {"F1": -0.76, "F2": -0.75, "F3": -0.79, "F4": -0.81, "F5": -0.78}, "mean_basin_volumes_Å3": {"Cs": 34.6, "Sb": 19.7, "F": 16.2}}, "structure": {"cell": {"a": 9.619, "b": 15.702, "c": 6.342}, "sites": [["Cs", "4g", 0.0914, 0.1155, 0], ["Cs", "4h", 0.1384, 0.7624, 0.5], ["Sb", "4g", 0.0292, 0.3712, 0], ["Sb", "4h", 0.2129, 0.499, 0.5], ["F", "4g", 0.112, 0.7182, 0], ["F", "4h", 0.1627, 0.0966, 0.5], ["F", "8i", 0.1106, 0.2949, 0.2236], ["F", "8i", 0.1237, 0.5857, 0.2442], ["F", "8i", 0.1596, 0.9524, 0.2796]], "relaxed_in": "r²SCAN", "starting_structure": "a measured one from the Crystallography Open Database"}, "ground_state": {"method": "r²SCAN", "program": "our DFT code", "energy_above_hull_meV_per_atom": 0, "magnetic_order": "none"}, "run_times": {"this_property": ["Our DFT code, r²SCAN single point with Bader charges (48 atoms, 40 k-points): 34 s on 16 vCPUs (AMD EPYC)."]}}